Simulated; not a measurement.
{"formula": "SrPtF6", "space_group": "P-31c", "property": "Bader charges", "method": {"name": "r²SCAN, with Bader's analysis of the density", "program": "our DFT code", "known_error": "In our tests on over 100 crystals, our DFT code's and VASP's mean charges of an element differed by 0.01 e in the median, and by about 0.3 e at most, in perchlorates, where our DFT code's match a calculation with all the electrons."}, "notes": ["A Bader charge is not an oxidation state: in a salt it's usually smaller, and in an alloy it also counts how the atoms share the space.", "Our own script averages the atoms' charges, and gives any maximum of the density on a bond between two like atoms of a non-metal or metalloid to those atoms.", "The values leave out spin–orbit coupling.", "The remaining notes are on the crystal's structure and ground state.", "In our tests on compounds of Rh, Ir, Pd, Pt or Au with oxygen or a halogen, the gap in r²SCAN was typically 30 to 50% narrower than HSE06's, which may itself be too wide.", "With spin–orbit coupling a gap in r²SCAN is usually too narrow, so it needn't be nearer the real one than the gap without."], "caution": "The crystal's structure or ground state is in some doubt; see the notes after the results.", "values": {"mean_charges_e": {"Sr": 1.77, "Pt": 2.05, "F": -0.64}, "mean_basin_volumes_Å3": {"Sr": 17.9, "Pt": 12.2, "F": 15.7}}, "structure": {"cell": {"a": 5.304, "c": 10.307}, "sites": [["Sr", "2c", "1/3", "2/3", 0.25], ["Pt", "2b", 0, 0, 0], ["F", "12i", 0.0259, 0.3066, 0.6118]], "relaxed_in": "r²SCAN", "starting_structure": "a calculated one from the Alexandria database"}, "ground_state": {"method": "r²SCAN", "program": "our DFT code", "energy_above_hull_meV_per_atom": 36, "magnetic_order": "none"}, "notes_on_the_results": {"notes": ["The remaining notes are on the crystal's structure and ground state.", "The crystal lies 36 meV per atom above another structure of this formula, one from our own calculations in space group R-3."]}, "run_times": {"this_property": ["Our DFT code, r²SCAN single point with Bader charges (16 atoms, 196 k-points): 11 s on 4 vCPUs (AMD EPYC)."]}}